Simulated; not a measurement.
{"title": "HCOOH adding across the Si–N back bond (to *NH) of (*N)₂(*NH)SiF, on β-Si₃N₄(0001) with 6.0 NH₂ and 6.0 NH per nm²", "sort": "addition across a back bond", "process": "chemical etching, by neutral molecules or atoms in a vacuum, with no ions, light or solvent", "equation": "(*N)₂(*NH)SiF + HCOOH(g) → (*N)₂SiF(OCHO)···*NH₂", "notation": "A star marks an atom that is bound to the rest of the solid, a dot a dangling bond, and (g) one molecule or atom in the gas.", "surface": "β-Si₃N₄(0001) with 6.0 NH₂ and 6.0 NH per nm². On the reacting Si atom, F took the place of NH₂.", "molecules": ["HCOOH, formic acid"], "series": [{"series": "A molecule breaks one of a surface atom's bonds (the proton's relay: none; the surface: β-Si₃N₄(0001) with 6.0 NH₂ and 6.0 NH per nm²; the site: 1; the bond: to *NH (a back bond); the atom's end groups: F; the atom's bonds to the solid: 3)", "what_changes": "the etchant", "here": "HCOOH"}, {"series": "A molecule breaks one of a surface atom's bonds (the etchant: HCOOH; the proton's relay: none; the surface: β-Si₃N₄(0001) with 6.0 NH₂ and 6.0 NH per nm²; the site: 1; the bond: to *NH (a back bond); the atom's bonds to the solid: 3)", "what_changes": "the atom's end groups", "here": "F"}, {"series": "A molecule breaks one of a surface atom's bonds (the etchant: HCOOH; the proton's relay: none; the atom's end groups: F; the atom's bonds to the solid: 3; the kind of bond: one to the solid)", "what_changes": "the surface and its site", "here": "β-Si₃N₄(0001) with 6.0 NH₂ and 6.0 NH per nm²; site 1; (*N)₂(*NH)SiF; bond to *NH (a back bond)"}, {"series": "A molecule breaks one of a surface atom's bonds (the etchant: HCOOH; the proton's relay: none; the surface: β-Si₃N₄(0001) with 6.0 NH₂ and 6.0 NH per nm²; the site: 1; the atom's end groups at first: F; the kind of bond: one to the solid; the earlier steps' gas: HF)", "what_changes": "the number of earlier steps on that atom", "here": "0, (*N)₂(*NH)SiF, bond to *NH (a back bond)"}], "method": {"slab": "The slab was cut from the bulk crystal, with five atomic planes. Its lowest layers are held at the bulk's places, and their cut bonds are capped with H. Its top was annealed with the learned potential PET-MAD-S 1.6, and r²SCAN+rVV10 then chose among several forms. For this record DFT relaxed all but the 60 held atoms of the slab's 157 (Si₄₅N₆₈H₄₃F), in a periodic cell of 13.16 by 13.16 Å at 120° (1.50 nm²) that is 25 Å high.", "dft": "Plane-wave PAW DFT, with a cutoff of 570 eV (around which the plane waves fade out), the Γ point alone, Gaussian smearing of 0.01 eV and a dipole correction. Each gas is one molecule in a box, at the same cutoff. Structures were converged on r²SCAN+rVV10's own forces, to 0.03 eV/Å unless a doubt says otherwise, by our optimiser, in which a learned potential only chooses the next point. Each energy is then a single point with a search for lower electronic states, magnetic ones included. The values in HSE06-D3(BJ), rev-vdW-DF2, RPBE and ωB97M-V are such single points on r²SCAN+rVV10's structures, and not those methods' own minima or saddles. RPBE has no dispersion term, so can put a state that dispersion binds, as it does a large adsorbed molecule, far too high.", "search": "Paths were searched with the potential PET-MAD (PET-MAD-S 1.6, learned from r²SCAN without spin), with D3(BJ) added. From 1 choice of reacting atoms it relaxed 325 poses with the bonds half made, tried to climb from 3 of them to saddles, and drove the bonds from 30 other starts, and found 24 paths, repeats included. 5 of the lowest paths were then tried in DFT. The record gives one that runs downhill from the gas if there is one, and otherwise the lowest, preferring those without side reactions. Each saddle has a negative curvature in DFT, and was followed down on both sides. A lower path, or another reaction altogether, may exist. Any barrier between the gas and the path's start wasn't searched for in DFT. Beside those counts, a second search from 21 new starts, with another learned potential, offered DFT two further paths. The lowest product was also sought by a second search, from new starts. Adsorbed forms were then sought again, by 116 relaxations on PET-MAD, this time also keeping those in which a proton passes to a base. DFT relaxed none of the new forms.", "clusters": "A value “on a cluster” is the slab's in ωB97M-V, plus the named method's less ωB97M-V's on CH10FN3O2Si2, which is cut from each structure around the reacting atoms, with H on its 7 cut bonds. A gas is its own cluster. Those runs are the DFT code's, all-electron and scalar-relativistic, with the functionals in x2c-TZVPPall with added diffuse functions, and with no counterpoise correction. CCSD(T) is on restricted Hartree–Fock orbitals, with a frozen core and frozen natural orbitals, in x2c-TZVPPall, and MP2 adds the step to x2c-QZVPPall with diffuse functions, without extrapolating. Whatever the cluster leaves out, such as most of a molecule's binding by dispersion, stays the hybrid's. As a test of the cut, the change from r²SCAN+rVV10 to ωB97M-V in the barrier differs by 0.04 eV between cluster and slab, or 3% of that value. The lowest product has a cluster of its own, around its reacting atoms and any other changed bonds, which is cut from the surface before the step too. No test of that cut is given.", "zero_point_terms": "They are harmonic, from the vibrations of 12 atoms at and around the reacting bonds, with all the others held.", "warnings": "The optimiser's points go through the program's interface for dynamics, which can warn of a trajectory's energy whenever the search jumps to an unrelated structure. A real change of electronic state at a given structure shows against its single point, and is then listed as a doubt."}, "known_errors": ["Where 17 saddles from the same search were set against experiments, mostly for small molecules on silicon and metals, r²SCAN+rVV10's energy from the gas was off by 0.38 eV on average (70% of their mean size), and too low in 16. Against seven measured activation energies of eliminations from silanes, halodisilanes and germanes in the gas, r²SCAN+rVV10 with zero-point terms was off by 0.18 eV on average (8%), and missed our mark on the changes between like reactions (0.28 eV off, or about 100% of their mean size). On those molecules ωB97M-V (7%) and CCSD(T) (5%) met our marks. The highest step of one atom's removal didn't predict the measured activation energies of eight whole etches of Si and SiO₂, and missed our mark. Three of those, all by halogens or their atoms, had a stage for which no path to a stable product was found, and the other five were off by 0.8 eV on average (about 80%).", "In a random 44 steps with a whole barrier, a harder search from another seed moved that by a mean 0.04 eV (3%), and lowered no highest saddle by over 0.05 eV, but in two it found only a barrier 0.3 or 0.5 eV (5 or 48%) higher. Of eight with a partial or stray path, it lowered one by 1.05 eV (75% of those barriers' mean). Of 11 with no barrier, it gave a saddle in one. ", "Energies are electronic ones, extrapolated to no smearing, with no zero-point, thermal or entropy terms and no spin–orbit coupling. They hold for this slab and coverage, and the slab's size wasn't varied for this case.", "A lower adsorbed form may still lie nearby. "], "doubts": ["The crystal's own narrow channels run straight through the slab, to its held back.", "Some of these results are doubtful; see the notes after them."], "reacting_bonds": {"mechanism_searched": "The reacting Si atom gains OCHO, and its N gains H. The learned potential found no product in which those two stay apart, so they may keep a dative bond (···).", "site_and_mechanism": "directly", "bonds_to_form": ["Si85–O160", "N99–H161"], "bonds_to_break": ["O158–H161"], "bonds_free_to_break_or_stay": ["Si85–N99"]}, "outcome": "Two saddles were found on the path.", "values": [{"quantity": "barrier", "definition": "The energy of saddle 2 less that of the adsorbed complex. It's the path's largest rise from a minimum to a later saddle. The path itself starts 0.16 eV above the latter, and no barrier between those two was calculated.", "eV": {"r²SCAN+rVV10": 1.07, "CCSD(T) on a cluster": 1.16, "HSE06-D3(BJ)": 1.16, "rev-vdW-DF2": 1.08, "RPBE": 1.38, "ωB97M-V": 1.1}, "agreement": "The slab's 4 methods with dispersion span 0.09 eV, or 8% of r²SCAN+rVV10's value.", "zero_point_term_to_add_eV": {"r²SCAN+rVV10": 0.02}}, {"quantity": "saddle's energy from the gas", "definition": "The energy of saddle 2 less that of the reactants apart. It's negative where the saddle lies below the gas's level.", "eV": {"r²SCAN+rVV10": 0.36, "CCSD(T) on a cluster": 0.55, "HSE06-D3(BJ)": 0.5, "rev-vdW-DF2": 0.47, "RPBE": 1.25, "ωB97M-V": 0.48}, "agreement": "The slab's 4 methods with dispersion agree on the sign, and span 0.14 eV, or 39% of r²SCAN+rVV10's value. RPBE, without dispersion, has the same sign as r²SCAN+rVV10.", "zero_point_term_to_add_eV": {"r²SCAN+rVV10": 0.03}}, {"quantity": "reverse barrier", "definition": "The energy of saddle 1 less that of intermediate 2. It's the largest such rise on the way back from the path's end.", "eV": {"r²SCAN+rVV10": 0.15, "CCSD(T) on a cluster": 0.11, "HSE06-D3(BJ)": 0.21, "rev-vdW-DF2": 0.19, "RPBE": 0.38, "ωB97M-V": 0.13}, "agreement": "The slab's 4 methods with dispersion span 0.08 eV, or 53% of r²SCAN+rVV10's value.", "zero_point_term_to_add_eV": {"r²SCAN+rVV10": -0.06}}, {"quantity": "adsorption energy", "definition": "The energy of the adsorbed complex less that of the reactants apart. It's negative where the gas binds, before it reacts. Only places near the reacting sites were searched.", "eV": {"r²SCAN+rVV10": -0.7, "CCSD(T) on a cluster": -0.61, "HSE06-D3(BJ)": -0.66, "rev-vdW-DF2": -0.62, "RPBE": -0.14, "ωB97M-V": -0.61}, "agreement": "The slab's 4 methods with dispersion agree on the sign, and span 0.09 eV, or 13% of r²SCAN+rVV10's value. RPBE, without dispersion, has the same sign as r²SCAN+rVV10.", "zero_point_term_to_add_eV": {"r²SCAN+rVV10": 0.01}}, {"quantity": "reaction energy", "definition": "The energy of the path's end less that of the reactants apart. It's negative where the step releases energy. The product is the minimum in which this path ends, and may not be the lowest.", "eV": {"r²SCAN+rVV10": 0.36, "CCSD(T) on a cluster": 0.54, "HSE06-D3(BJ)": 0.5, "rev-vdW-DF2": 0.47, "RPBE": 1.28, "ωB97M-V": 0.48}, "agreement": "The slab's 4 methods with dispersion agree on the sign, and span 0.14 eV, or 39% of r²SCAN+rVV10's value. RPBE, without dispersion, has the same sign as r²SCAN+rVV10.", "zero_point_term_to_add_eV": {"r²SCAN+rVV10": 0.04}}, {"quantity": "reaction energy to the lowest product found", "definition": "The same equation's energy, to the lowest product of a separate search over sites and conformers, which a learned potential proposed and DFT relaxed. No path to that product was calculated. This case's series take this value. Its route or site: directly. In it Si85 is bonded to F157, N94, N79, N99 and O160; N99 is bonded to H132, H161, Si72 and Si85; O158 is bonded to C159; O160 is bonded to C159 and Si85; H161 is bonded to N99.", "eV": {"r²SCAN+rVV10": 0.31, "CCSD(T) on a cluster": 0.49, "HSE06-D3(BJ)": 0.45, "rev-vdW-DF2": 0.42, "RPBE": 1.26, "ωB97M-V": 0.44}, "agreement": "The slab's 4 methods with dispersion agree on the sign, and span 0.14 eV, or 45% of r²SCAN+rVV10's value. RPBE, without dispersion, has the same sign as r²SCAN+rVV10."}], "rate_constants": {"about": "log₁₀ of rates in s⁻¹ over one saddle at one site, by harmonic transition-state theory. Each takes its method's energies, and r²SCAN+rVV10's quantum vibrations of the atoms that the zero-point terms cover, with those under 50 cm⁻¹ raised to that. The spread is that of the methods with dispersion. It isn't the whole error, since tunnelling, other paths, anharmonic motion and the other atoms' entropy are left out. None is given where a barrier is too low for the theory, or from a molecule that the method binds by under 3kT. They haven't been checked against measurements, and aren't rates of growth or etching.", "tables": [{"of": "From the gas over saddle 2. It's for a free site and an ideal gas at 1 Torr, and holds while adsorbed molecules mostly desorb again. None is given where they would mostly fill the site.", "rates": [{"celsius": 25, "log10_per_second": {"r²SCAN+rVV10": null, "CCSD(T) on a cluster": -9.7, "HSE06-D3(BJ)": -8.9, "rev-vdW-DF2": -8.3, "RPBE": -21.6, "ωB97M-V": -8.6}}, {"celsius": 250, "log10_per_second": {"r²SCAN+rVV10": -3.7, "CCSD(T) on a cluster": -5.5, "HSE06-D3(BJ)": -5.0, "rev-vdW-DF2": -4.7, "RPBE": -12.2, "ωB97M-V": -4.8}, "spread_in_decades": 1.8}, {"celsius": 600, "log10_per_second": {"r²SCAN+rVV10": -2.0, "CCSD(T) on a cluster": -3.1, "HSE06-D3(BJ)": -2.8, "rev-vdW-DF2": -2.6, "RPBE": -7.1, "ωB97M-V": -2.7}, "spread_in_decades": 1.1}]}, {"of": "From the adsorbed complex over saddle 2. The molecule can desorb instead, so this doesn't rank gases by how readily they react.", "rates": [{"celsius": 25, "log10_per_second": {"r²SCAN+rVV10": -6.6, "CCSD(T) on a cluster": -8.2, "HSE06-D3(BJ)": -8.2, "rev-vdW-DF2": -6.9, "RPBE": -12.0, "ωB97M-V": -7.1}, "spread_in_decades": 1.6}, {"celsius": 250, "log10_per_second": {"r²SCAN+rVV10": 1.2, "CCSD(T) on a cluster": 0.3, "HSE06-D3(BJ)": 0.3, "rev-vdW-DF2": 1.0, "RPBE": null, "ωB97M-V": 0.9}, "spread_in_decades": 0.9}, {"celsius": 600, "log10_per_second": {"r²SCAN+rVV10": 5.3, "CCSD(T) on a cluster": 4.8, "HSE06-D3(BJ)": 4.7, "rev-vdW-DF2": 5.2, "RPBE": null, "ωB97M-V": 5.1}, "spread_in_decades": 0.6}]}, {"of": "Backwards from intermediate 2 over saddle 1.", "rates": [{"celsius": 25, "log10_per_second": {"r²SCAN+rVV10": 11.0, "CCSD(T) on a cluster": 11.7, "HSE06-D3(BJ)": 10.0, "rev-vdW-DF2": 10.3, "RPBE": 7.1, "ωB97M-V": 11.4}, "spread_in_decades": 1.7}, {"celsius": 250, "log10_per_second": {"r²SCAN+rVV10": 11.8, "CCSD(T) on a cluster": null, "HSE06-D3(BJ)": 11.2, "rev-vdW-DF2": 11.4, "RPBE": 9.6, "ωB97M-V": 12.0}}, {"celsius": 600, "log10_per_second": {"r²SCAN+rVV10": 12.2, "CCSD(T) on a cluster": null, "HSE06-D3(BJ)": 11.9, "rev-vdW-DF2": 12.0, "RPBE": 10.9, "ωB97M-V": 12.3}}]}]}, "notes": ["Where two minima follow each other on the path, the saddle between them wasn't located. They can differ in conformation or in bonding."], "states": {"about": "All of these are r²SCAN+rVV10's, unless a key names another method. An atom's number is its place in the cell, and a bonded neighbour is any atom within about 1.3 times the sum of the covalent radii, which at a saddle can be a mere contact. Energies count from the surface before the step, with any arriving gas far away. An imaginary wavenumber is from DFT's curvature along a direction that the optimiser's model gave, so its size is a lower limit. Stiff vibrations are the harmonic ones above 1300 cm⁻¹, of the atoms around the reacting bonds alone. A slab's gap and edges are those of the whole thin slab at its k-points, surface states and underside included, so they aren't the material's own. Where a molecule has no bound empty level, its LUMO is a state of its box. The dipole is the whole cell's, and is positive where its positive end is on top.", "in_order": [{"state": "the surface before the step", "is": "a minimum", "lengths_Å": {"Si85–N99": 1.7}, "stiff_vibrations_per_cm": [3405], "bonded_neighbours_Å": {"Si85": "F157 1.61, N99 1.70, N94 1.71, N79 1.72", "N99": "H132 1.02, Si85 1.70, Si72 1.72"}, "bader_charges_e": {"Si85": 3.26, "N99": -2.03}, "gap_eV": {"r²SCAN+rVV10": 3.89, "HSE06-D3(BJ)": 4.37}, "band_edges_from_the_vacuum_eV": {"r²SCAN+rVV10": {"highest_filled": -4.42, "lowest_empty": -0.54}, "HSE06-D3(BJ)": {"highest_filled": -5.02, "lowest_empty": -0.65}}, "dipole_e_Å": 0.61, "angles_deg": {"Si85–N99–Si72": 126}}, {"state": "the arriving gas", "is": "a molecule of CH₂O₂", "lengths_Å": {"O158–H161": 0.97}, "stiff_vibrations_per_cm": [1304, 1403, 1809, 3030, 3708], "bonded_neighbours_Å": {"O158": "H161 0.97, C159 1.34", "O160": "C159 1.20", "H161": "O158 0.97"}, "bader_charges_e": {"O158": -1.15, "O160": -1.21, "H161": 0.59}, "homo_lumo_gap_eV": {"r²SCAN+rVV10": 6.06, "HSE06-D3(BJ)": 7.47}}, {"state": "the adsorbed complex", "is": "a minimum off the path, the lowest that was found with the gas whole, which may lie at another site", "energy_eV": -0.7, "lengths_Å": {"O158–H161": 1.04, "H161–N148": 1.61, "H161–H151": 1.86}, "stiff_vibrations_per_cm": [1399, 1522, 1732, 2433, 2997, 3559], "bonded_neighbours_Å": {"N148": "H151 1.02, H154 1.02, Si91 1.76", "H151": "N148 1.02", "O158": "H161 1.04, C159 1.32", "H161": "O158 1.04"}, "bader_charges_e": {"N148": -1.56, "H151": 0.39, "O158": -1.23, "H161": 0.62, "sum over the atoms from the gas": -0.09}, "gap_eV": {"r²SCAN+rVV10": 4.09, "HSE06-D3(BJ)": 4.59}, "dipole_e_Å": 0.31}, {"state": "the path's start", "is": "a minimum", "energy_eV": -0.54, "lengths_Å": {"Si85–O160": 3.77, "N99–H161": 3.34, "O158–H161": 0.98, "Si85–N99": 1.69}}, {"state": "saddle 1", "is": "a saddle", "energy_eV": 0.24, "lengths_Å": {"Si85–O160": 3.37, "N99–H161": 1.23, "O158–H161": 1.35, "Si85–N99": 1.79}, "angles_deg": {"N99–Si85–O160": 66, "O158–H161–N99": 166, "Si85–N99–H161": 95}, "imaginary_wavenumber_per_cm": 817, "stiff_vibrations_per_cm": [1313, 1401, 1543, 1606, 1746, 2899, 3214], "bonded_neighbours_Å": {"Si85": "F157 1.60, N94 1.68, N79 1.70, N99 1.79", "N99": "H132 1.03, H161 1.23, Si85 1.79, Si72 1.84", "O158": "C159 1.29", "O160": "C159 1.23", "H161": "N99 1.23"}, "bader_charges_e": {"Si85": 3.25, "N99": -1.89, "O158": -1.24, "O160": -1.27, "H161": 0.55, "sum over the atoms from the gas": -0.22}, "gap_eV": {"r²SCAN+rVV10": 4.19, "HSE06-D3(BJ)": 4.71}, "dipole_e_Å": 0.17}, {"state": "intermediate 1", "is": "a minimum", "energy_eV": 0.1, "lengths_Å": {"Si85–O160": 3.23, "N99–H161": 1.03, "O158–H161": 2.64, "Si85–N99": 1.81}}, {"state": "intermediate 2", "is": "a minimum", "energy_eV": 0.08, "lengths_Å": {"Si85–O160": 3.34, "N99–H161": 1.1, "O158–H161": 2.91, "Si85–N99": 1.79}, "stiff_vibrations_per_cm": [1356, 1391, 1562, 1616, 2243, 2823, 3050], "bonded_neighbours_Å": {"Si85": "F157 1.59, N94 1.69, N79 1.70, N99 1.79", "N99": "H132 1.04, H161 1.10, Si85 1.79, Si72 1.81", "O158": "C159 1.27", "O160": "C159 1.25", "H161": "N99 1.10"}, "bader_charges_e": {"Si85": 3.26, "N99": -1.87, "O158": -1.29, "O160": -1.3, "H161": 0.51, "sum over the atoms from the gas": -0.35}, "gap_eV": {"r²SCAN+rVV10": 4.18, "HSE06-D3(BJ)": 4.98}, "dipole_e_Å": -0.3}, {"state": "saddle 2", "is": "a saddle", "energy_eV": 0.36, "lengths_Å": {"Si85–O160": 2.17, "N99–H161": 1.05, "O158–H161": 2.68, "Si85–N99": 1.84}, "angles_deg": {"N99–Si85–O160": 78, "O158–H161–N99": 125, "Si85–N99–H161": 112}, "imaginary_wavenumber_per_cm": 83, "stiff_vibrations_per_cm": [1354, 1398, 1610, 1641, 2882, 2982, 3032], "bonded_neighbours_Å": {"Si85": "F157 1.62, N94 1.71, N79 1.78, N99 1.84, O160 2.17", "N99": "H132 1.04, H161 1.05, Si72 1.81, Si85 1.84", "O158": "C159 1.24", "O160": "C159 1.27, Si85 2.17", "H161": "N99 1.05"}, "bader_charges_e": {"Si85": 3.25, "N99": -1.8, "O158": -1.28, "O160": -1.31, "H161": 0.48, "sum over the atoms from the gas": -0.37}, "gap_eV": {"r²SCAN+rVV10": 4.08, "HSE06-D3(BJ)": 4.62}, "dipole_e_Å": 0.28}, {"state": "the path's end", "is": "a minimum", "energy_eV": 0.36, "lengths_Å": {"Si85–O160": 2.05, "N99–H161": 1.05, "O158–H161": 2.7, "Si85–N99": 1.85}, "stiff_vibrations_per_cm": [1349, 1401, 1615, 1656, 2900, 2962, 3045], "bonded_neighbours_Å": {"Si85": "F157 1.63, N94 1.71, N79 1.79, N99 1.85, O160 2.05", "N99": "H132 1.04, H161 1.05, Si72 1.80, Si85 1.85", "O158": "C159 1.23", "O160": "C159 1.28, Si85 2.05", "H161": "N99 1.05"}, "bader_charges_e": {"Si85": 3.25, "N99": -1.79, "O158": -1.28, "O160": -1.33, "H161": 0.48, "sum over the atoms from the gas": -0.38}, "gap_eV": {"r²SCAN+rVV10": 4.01, "HSE06-D3(BJ)": 4.54}, "dipole_e_Å": 0.37}]}, "structures": {"about": "Positions in Å of the reacting groups and the atoms that hold them, with the vacuum along +z. The minima and saddles are r²SCAN+rVV10's. The slab is periodic in its plane, so two bonded atoms may be printed a cell apart.", "the path's start": "Si72 -1.16 2.40 11.56; N79 1.97 1.39 11.53; Si85 1.55 2.24 12.94; N94 2.19 3.80 13.16; N99 -0.14 2.38 12.96; H132 -0.47 3.07 13.64; F157 2.06 1.40 14.23; O158 0.77 0.26 16.29; C159 0.20 1.30 16.88; O160 0.12 2.42 16.43; H161 1.16 0.56 15.44; H162 -0.20 1.01 17.86", "saddle 1": "Si72 -1.16 2.36 11.59; N79 2.00 1.39 11.50; Si85 1.69 2.24 12.94; N94 2.20 3.83 13.12; N99 -0.10 2.25 13.08; H132 -0.36 3.06 13.67; F157 2.33 1.41 14.13; O158 0.04 0.62 15.05; C159 0.47 1.32 16.05; O160 0.56 2.55 16.09; H161 -0.14 1.39 13.95; H162 0.76 0.71 16.92", "saddle 2": "Si72 -1.20 2.41 11.51; N79 1.92 1.39 11.60; Si85 1.63 2.17 13.17; N94 2.20 3.78 13.14; N99 -0.19 2.39 13.01; H132 -0.36 3.29 13.51; F157 2.61 1.21 14.02; O158 0.38 0.36 15.66; C159 0.72 1.50 16.00; O160 1.03 2.47 15.23; H161 -0.72 1.75 13.65; H162 0.77 1.75 17.08", "the path's end": "Si72 -1.20 2.41 11.50; N79 1.92 1.39 11.61; Si85 1.63 2.16 13.20; N94 2.21 3.78 13.14; N99 -0.20 2.39 13.00; H132 -0.37 3.29 13.50; F157 2.66 1.20 14.00; O158 0.42 0.33 15.63; C159 0.74 1.48 15.94; O160 1.07 2.43 15.16; H161 -0.73 1.76 13.64; H162 0.76 1.77 17.01"}, "notes_on_the_results": {"doubts": ["Another proposed path, which might be lower, came to nothing in DFT. It reacted in another way first."]}, "run_times": ["r²SCAN+rVV10 relaxation, with the learned potential PET-MAD choosing the steps, 14 runs (157 to 162 atoms): 33 to 246 s each on 16 vCPUs (AMD EPYC, AMD EPYC 9755, AMD EPYC 9R45, Intel Xeon, Intel Xeon 6975P-C).", "r²SCAN+rVV10 single point, with a search for lower electronic states, 20 runs (157 to 162 atoms): 53 to 276 s each on 16 vCPUs (AMD EPYC, Intel Xeon).", "search for the lowest product with the learned potential PET-MAD and D3(BJ), 2 runs (162 atoms): 643 to 720 s each on 16 vCPUs (AMD EPYC, Intel Xeon).", "search for the step's paths with the learned potential PET-MAD and D3(BJ), 2 runs (162 atoms): 7,108 to 9,178 s each on 16 vCPUs (AMD EPYC).", "starts for a second search with the learned potential PET-MAD and D3(BJ), 2 runs (162 atoms): 342 to 365 s each on 8 vCPUs (AMD EPYC, Intel Xeon).", "searches for saddles and their ends with a learned potential, and not DFT, 2 runs (162 atoms): 67 to 99 s each on one shared H100.", "single points on a second search's paths with the learned potential PET-MAD and D3(BJ), 2 runs (162 atoms): 98 s each on 4 vCPUs (AMD EPYC, Intel Xeon).", "r²SCAN+rVV10 relaxation of a molecule in the DFT code, with the learned potential PET-MAD choosing the steps (5 atoms): 72 s on 8 vCPUs (Intel Xeon).", "r²SCAN+rVV10 single point of a molecule in the DFT code, with a search for lower electronic states (5 atoms): 60 s on 8 vCPUs (Intel Xeon).", "r²SCAN+rVV10 search for saddles and their ends in the DFT code, with the learned potential PET-MAD choosing the steps, 2 runs (162 atoms): 3,603 to 6,072 s each on 16 vCPUs (Intel Xeon, Intel Xeon 6975P-C).", "rev-vdW-DF2 single point of a molecule in the DFT code, with a search for lower electronic states (5 atoms): 76 s on 8 vCPUs (Intel Xeon).", "RPBE single point of a molecule in the DFT code, with a search for lower electronic states (5 atoms): 61 s on 8 vCPUs (Intel Xeon).", "HSE06-D3(BJ) single point of a molecule in the DFT code, with a search for lower electronic states (5 atoms): 24 s on 8 vCPUs (Intel Xeon).", "ωB97M-V single point of a molecule in the DFT code, with a search for lower electronic states (5 atoms): 79 s on 8 vCPUs (Intel Xeon).", "rev-vdW-DF2 single point, with a search for lower electronic states, 4 runs (157 to 162 atoms): 33 to 162 s each on 16 vCPUs (AMD EPYC, Intel Xeon).", "RPBE single point, with a search for lower electronic states, 4 runs (157 to 162 atoms): 28 to 83 s each on 16 vCPUs (AMD EPYC, Intel Xeon).", "HSE06-D3(BJ) single point, with a search for lower electronic states (157 atoms): 17 s on one H200.", "ωB97M-V single point, with a search for lower electronic states (157 atoms): 29 s on one H200.", "HSE06-D3(BJ) single point, with a search for lower electronic states, 2 runs (162 atoms): 230 to 271 s each on 16 vCPUs (AMD EPYC, Intel Xeon).", "ωB97M-V single point, with a search for lower electronic states, 2 runs (162 atoms): 465 to 996 s each on 16 vCPUs (AMD EPYC, Intel Xeon).", "r²SCAN+rVV10 force constants by finite differences in the DFT code, 8 runs (157 to 162 atoms): 284 to 1,914 s each on 16 vCPUs (AMD EPYC, Intel Xeon, Intel Xeon 6975P-C).", "r²SCAN+rVV10 force constants by finite differences in the DFT code (5 atoms): 226 s on 8 vCPUs (Intel Xeon).", "first guesses at the step's saddles with the learned potential PET-MAD and D3(BJ) (162 atoms): 573 s on 16 vCPUs (AMD EPYC).", "relaxations with a learned potential, and not DFT (162 atoms): 44 s on one shared H100.", "checks of the proposed structures with the learned potential PET-MAD and D3(BJ) (162 atoms): 33 s on 8 vCPUs (Intel Xeon).", "rev-vdW-DF2 single points on 4 structures in the DFT code, with a search for lower electronic states (162 atoms): 236 s on 16 vCPUs (Intel Xeon).", "RPBE single points on 4 structures in the DFT code, with a search for lower electronic states (162 atoms): 375 s on 16 vCPUs (Intel Xeon).", "HSE06-D3(BJ) single points on 4 structures in the DFT code, with a search for lower electronic states (162 atoms): 63 s on one H100.", "ωB97M-V single points on 4 structures in the DFT code, with a search for lower electronic states (162 atoms): 115 s on one H100.", "HSE06-D3(BJ) single point, with a search for lower electronic states (162 atoms): 16 s on one H100.", "ωB97M-V single point, with a search for lower electronic states (162 atoms): 36 s on one H100.", "search for adsorbed complexes with the learned potential PET-MAD and D3(BJ) (162 atoms): 1,099 s on 16 vCPUs (AMD EPYC).", "single points of a molecule or a capped cluster in HSE06-D3(BJ), ωB97M-V, r²SCAN+rVV10, in a triple-zeta basis, in the DFT code, 8 runs (5 to 19 atoms): 9 to 20 s each on 8 vCPUs (AMD EPYC, Intel Xeon).", "CCSD(T) of a molecule or a capped cluster in a triple-zeta basis, with MP2 in a quadruple-zeta one, in the DFT code, 7 runs (14 to 19 atoms): 20 to 127 s each on 16 vCPUs (AMD EPYC, AMD EPYC 9755, Intel Xeon).", "CCSD(T) of a molecule or a capped cluster in a triple-zeta basis, with MP2 in a quadruple-zeta one, in the DFT code (5 atoms): 16 s on 8 vCPUs (Intel Xeon)."]}